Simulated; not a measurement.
{"formula": "Ba2Pt3RuO12", "space_group": "R-3m", "property": "lattice thermal conductivity", "of": {"temperature_K": 300}, "method": {"name": "harmonic phonons by finite displacements in r²SCAN", "program": "Our DFT code for the forces and phonopy 4.13 for the interpolation, with our own scripts for the force constants and sums", "known_error": "In our tests of r²SCAN, 11 of 136 crystals with a measured structure had an imaginary mode, and in 7 crystals whose lowest mode was at 20i to 73i cm⁻¹, VASP's lay within 9 cm⁻¹ of it."}, "notes": ["Its magnetic state has less symmetry than its space group, as has any distortion that comes with it, which can split modes, and where it makes two kinds of one named point, the softer is listed.", "The electrons are smeared by 0.15 eV, which weakens any anomaly that comes from the Fermi surface.", "The k-points can move a metal's low modes far: in our tests a denser mesh raised one by half in one metal, and made a large imaginary one real in another.", "The spectrum is that of this magnetic state, and weak moments that the real metal lacks could hide an instability.", "The values leave out spin–orbit coupling.", "The remaining notes are on the crystal's structure and ground state.", "Without a U, r²SCAN can turn an insulating oxide or halide with moments into a metal.", "The magnetic orders were compared without spin–orbit coupling, which is strong on Ru, and can change which is lowest.", "r²SCAN can give a metal moments that are too large, or that the real one lacks, and can choose the wrong order."], "caution": "Some of these results are doubtful; see the notes after them.", "values": {"conductivity_W_per_m_K": null}, "structure": {"cell": {"a": 7.026, "c": 17.47}, "sites": [["Ba", "6c", 0, 0, 0.3528], ["Pt", "9d", 0.5, 0, 0.5], ["Ru", "3a", 0, 0, 0], ["O", "18h", 0.13, 0.87, 0.9419], ["O", "18h", 0.1343, 0.8657, 0.2041]], "relaxed_in": "r²SCAN", "starting_structure": "a calculated one from the Alexandria database"}, "ground_state": {"method": "r²SCAN", "program": "our DFT code", "energy_above_hull_meV_per_atom": 62, "magnetic_order": "ferromagnetic"}, "notes_on_the_results": {"notes": ["No conductivity was calculated, since the Boltzmann equation needs every phonon to be real.", "The imaginary modes weren't calculated again with more k-points, although too few can make one where the bands are steep.", "There are imaginary modes at 5 of the 6 wavevectors that were calculated. The lowest calculated mode is 90i cm⁻¹ at Γ. It has 100% of its kinetic energy on O, and moves the atoms mostly perpendicular to c. O moves furthest. So in r²SCAN the crystal would distort at 0 K, but that functional can invent such a mode in a magnetic metal. In our test it gave a stable ferromagnet (hcp Co) a mode of about 250i cm⁻¹ in two codes, where PBEsol has a real one at 266 cm⁻¹."]}, "run_times": {"this_property": ["Our DFT code, r²SCAN single point, 147 runs (spin-polarised): from 53 s (18 atoms, 192 k-points) to 5.7 min (36 atoms, 96 k-points) on 16 vCPUs, summing to 6.6 h.", "phonopy, phonon spectrum and thermal properties from given force constants (18 atoms): 2 s on 4 vCPUs (AMD EPYC).", "phonopy, phonon density of states from given force constants (18 atoms): 2 s on 4 vCPUs (AMD EPYC).", "Together these used 105 vCPU-hours."]}}